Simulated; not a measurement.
{"formula": "Nb2O5", "space_group": "C2", "property": "Seebeck coefficient against doping and temperature", "of": {"carriers": "holes"}, "method": {"name": "Boltzmann equation at a constant relaxation time, on r²SCAN's bands with spin–orbit coupling", "program": "The DFT code and BoltzTraP2 26.3.1"}, "notes": ["BoltzTraP2 interpolated the bands from 432 k-points that symmetry leaves distinct, and misses further points near the edges by about 1 meV.", "Each mass is that of one parabolic band with as many holes and the same conductivity or Seebeck coefficient.", "The values without an axis are for grains of all orientations side by side. In so low a symmetry the axes are the conductivity's principal ones, which are found anew at each doping and temperature.", "While one sign of carrier conducts, the coefficient depends on how the relaxation time changes with energy, and not on its length. The second set of values has scattering in proportion to the density of states, which in doped crystals missed measurements by more, nearly always falling short, and sometimes had the wrong sign.", "Doping only moves the Fermi level in the static crystal's bands, which is crude at 10²¹ per cm³. Phonon drag and polarons are left out, and whether the crystal can be so doped or so heated isn't calculated.", "The remaining notes are on the crystal's structure and ground state.", "The gap in r²SCAN is typically 20 to 30% too narrow, by our tests."], "caution": "Some of these results are doubtful; see the notes after them.", "values": {"net_doping_per_cm3": [1e+18, 1e+19, 1e+20, 1e+21], "seebeck_coefficient_microvolt_per_K": {"300 K": [562, 364, 178, 55], "600 K": [658, 460, 267, 114], "900 K": [727, 528, 334, 164]}, "seebeck_coefficient_with_scattering_by_density_of_states_microvolt_per_K": {"300 K": [508, 313, 135, 21], "600 K": [598, 400, 208, 45], "900 K": [650, 452, 257, 77]}, "seebeck_coefficient_by_axis_microvolt_per_K": {"best conducting": {"300 K": [562, 365, 179, 56], "600 K": [659, 461, 268, 113], "900 K": [725, 527, 332, 161]}, "second": {"300 K": [560, 362, 176, 51], "600 K": [656, 458, 265, 116], "900 K": [730, 532, 338, 174]}, "third": {"300 K": [561, 364, 178, 51], "600 K": [657, 459, 266, 115], "900 K": [730, 532, 337, 172]}}, "conductivity_over_relaxation_time_1e18_per_ohm_m_s": {"300 K": [0.024, 0.24, 2.4, 21], "600 K": [0.022, 0.22, 2.2, 19], "900 K": [0.019, 0.19, 1.9, 17]}, "conductivity_over_relaxation_time_by_axis_1e18_per_ohm_m_s": {"best conducting": {"300 K": [0.054, 0.54, 5.3, 48], "600 K": [0.05, 0.5, 5.0, 44], "900 K": [0.044, 0.44, 4.3, 38]}, "second": {"300 K": [0.012, 0.12, 1.2, 9.8], "600 K": [0.011, 0.11, 1.1, 9.2], "900 K": [0.0095, 0.095, 0.94, 8.2]}, "third": {"300 K": [0.0064, 0.064, 0.63, 5.4], "600 K": [0.0059, 0.059, 0.58, 5.0], "900 K": [0.0052, 0.051, 0.51, 4.4]}}, "fermi_level_below_the_valence_band_top_eV": {"300 K": [-0.1, -0.04, 0.03, 0.19], "600 K": [-0.27, -0.15, -0.02, 0.17], "900 K": [-0.46, -0.28, -0.09, 0.13]}, "conductivity_mass_in_electron_masses": {"300 K": [1.2, 1.2, 1.2, 1.3], "600 K": [1.3, 1.3, 1.3, 1.5], "900 K": [1.4, 1.4, 1.5, 1.7]}, "seebeck_mass_in_electron_masses": {"300 K": [1.7, 1.7, 1.7, 1.8], "600 K": [1.8, 1.8, 1.8, 2.1], "900 K": [2.0, 2.0, 2.1, 2.3]}, "highest_power_factor_over_relaxation_time_1e10_W_per_m_K2_s": {"300 K": 8.0, "600 K": 25, "900 K": 45}, "doping_at_that_power_factor_per_cm3": {"300 K": 2e+20, "600 K": 1e+21, "900 K": 1e+21}, "seebeck_coefficient_at_that_power_factor_microvolt_per_K": {"300 K": 131, "600 K": 114, "900 K": 164}, "gap_of_these_bands_eV": 2.31}, "structure": {"cell": {"a": 6.089, "b": 5.152, "c": 5.763, "beta": 118.44}, "sites": [["Nb", "4c", 0.1908, 0, 0.7944], ["O", "2a", 0, 0.2421, 0], ["O", "4c", 0.0765, 0.6739, 0.8529], ["O", "4c", 0.1758, 0.0224, 0.4633]], "relaxed_in": "r²SCAN", "starting_structure": "a calculated one from the Materials Project"}, "ground_state": {"method": "r²SCAN", "program": "dft", "energy_above_hull_meV_per_atom": 354, "magnetic_order": "none"}, "notes_on_the_results": {"notes": ["The bands have a gap of 2.31 eV, against a gap of 2.31 eV without spin–orbit coupling.", "Within 0.3 eV of their top, the valence bands have maxima at Γ (one valley).", "The highest power factor is sought among the dopings of 10¹⁷ to 10²¹ per cm³ that give the coefficient the carriers' own sign, and leave the Fermi level within 0.5 eV of the gap. At 600 and 900 K it is still rising at one of those limits.", "The remaining notes are on the crystal's structure and ground state.", "The crystal lies 354 meV per atom above another structure of this formula, a measured one (COD 1528678) in space group C2/c."], "on_the_method": {"known_error": "In our only tests with gaps over 1 eV in r²SCAN, on three oxides and TiCoSb, whose gaps reach 2.2 eV, it fell short of all 14 measured coefficients, typically by a third."}}, "run_times": {"this_property": ["r²SCAN+SOC single point with band energies, 3 runs (7 atoms, 120 k-points): from 7 s (bands at 32 k-points) to 17 s (bands at 296 k-points) on 16 vCPUs (AMD EPYC), summing to 33 s.", "BoltzTraP2, band interpolation and Boltzmann transport (7 atoms, 12 bands, 432 irreducible k-points): 11 s on 4 vCPUs (AMD EPYC).", "BoltzTraP2, band interpolation and search for valleys (7 atoms, 12 bands, 432 irreducible k-points): 7 s on 4 vCPUs (AMD EPYC).", "Together these used 10 vCPU-minutes."]}}